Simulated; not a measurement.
{"formula": "YCr2Si2", "space_group": "I4/mmm", "property": "surface energy and work function", "of": {"face": "(0 0 1)", "termination": "half a plane of Y, with Si at 1.19 Å beneath it as cut"}, "method": {"name": "r²SCAN on a slab", "program": "dft", "known_error": "In our r²SCAN tests on four faces of Fe and Ni, work functions were 0.25 to 1.0 eV too low, and Fe's mean surface energy matched measurement; other magnets' are untested."}, "notes": ["The slab was started in the crystal's magnetic order, and no other was tried at the face.", "The surface stress is rough: in our test on one face of a metal, it went from 0.8 to 1.9 N/m with the mesh and the thickness.", "The moments are sizes, for each element's outermost atoms, however deep those lie. Each is within a sphere whose radius is about 0.4 of its atom's shortest bond, so a change in that bond at the face changes the value by that alone.", "The cut leaves half of one plane on each side, and a face that ends in a whole plane can have very different values.", "The cut breaks 25.2 Y–Cr (3.33 Å), 25.2 Y–Si (3.06 Å) and 6.3 Si–Si (2.39 Å) bonds per nm², for the two new faces together.", "The slab is bare and stoichiometric. A learned potential (PET-OMat) chose its cut and starting positions, from which r²SCAN relaxed it, with its middle held. A reconstruction may have been missed, and no other thickness was tried.", "The remaining notes are on the crystal's structure and ground state.", "r²SCAN can give a metal moments that are too large, or that the real one lacks, and can choose the wrong order.", "r²SCAN's large moments on Cr made several metals' volumes over 5% too large in our tests."], "values": {"surface_energy_J_per_m2": 2.07, "work_function_eV": 3.01, "tensile_surface_stress_averaged_over_directions_N_per_m": 0.8, "outer_atoms_move_out_from_slab_middle_A": {"Y": -0.26}, "moment_within_spheres_of_topmost_atoms_μB": {"Cr": 2.92}, "their_moment_within_spheres_in_the_crystal_μB": {"Cr": 2.89}}, "structure": {"cell": {"a": 3.981, "c": 10.702}, "sites": [["Y", "2a", 0, 0, 0], ["Cr", "4d", 0, 0.5, 0.25], ["Si", "4e", 0, 0, 0.3886]], "relaxed_in": "r²SCAN", "starting_structure": "a calculated one from the Materials Project", "slab": {"atoms": 20, "thickness_A": 10.7, "surface_cell": {"a": 3.98, "b": 7.96, "gamma": 90.0}}}, "ground_state": {"method": "r²SCAN", "program": "dft", "energy_above_hull_meV_per_atom": 0, "magnetic_order": "antiferromagnetic"}, "notes_on_the_results": {"notes": ["Another cut of this face gives 2.09 J/m², as the mean of its two sides."]}, "run_times": {"this_property": ["The learned potential PET-OMat, first guess at the structure, which DFT may not use (5 atoms): 9 s on 4 vCPUs (Intel Xeon).", "The learned potential PET-OMat, screening and relaxations of candidate slabs, 3 runs (at most 96 atoms): from 59 s (1 face) to 2.4 min (12 faces) on 16 vCPUs (AMD EPYC), summing to 4.4 min.", "r²SCAN relaxation in a fixed cell, 5 runs (spin-polarised, cell with vacuum): from 26 s (10 atoms, 100 k-points, 4 steps) to 1.9 min (30 atoms, 40 k-points, 5 steps) on 16 vCPUs (AMD EPYC), summing to 5.7 min.", "r²SCAN single point, 9 runs (spin-polarised): from 26 s (10 atoms, 196 k-points, cell with vacuum) to 2.0 min (30 atoms, 70 k-points, cell with vacuum) on 16 vCPUs (AMD EPYC), summing to 9.1 min.", "r²SCAN single point (5 atoms, 2,450 k-points, spin-polarised): 2.4 min on 4 vCPUs (AMD EPYC).", "Together these used 5.3 vCPU-hours.", "These runs were for 5 cuts of its faces together."]}}